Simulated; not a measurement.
{"formula": "V3W3B8", "space_group": "Pmm2", "property": "magnetic ground state among collinear orders", "method": {"name": "r²SCAN", "program": "dft", "known_error": "On metals of V to Ni other than oxides and halides in our tests, it told rightly whether a magnet has a net moment or is an antiferromagnet in 82 of 96, made strong magnets' net moments 14% too large on average, and gave moments to 13 of 22 that have no magnetic order. Its competing phases and elements may have used any of our builds. Put on one zero, their energies agreed within 0.13 meV per atom in nine of ten, but about one magnetic run in fifty ended in another state."}, "notes": ["The moments are spins alone, and a site's is that within a sphere whose radius is about 0.4 of its atom's shortest bond.", "A label such as V2 counts that element's sites, in the structure's order.", "The values with spin–orbit coupling rest on a further run, with no atom moved and the spins started along c. All the others leave it out.", "Plain r²SCAN's moments in the antiferromagnetic metals that we tested were about right where the measured ones are large, but 1 to 2 μB too high where those are about 2 μB or less. Plain r²SCAN also gives moments, small or large, to many metals that have no magnetic order."], "caution": "Some of these results are doubtful; see the notes after them.", "values": {"magnetic_order": "antiferromagnetic", "kind_of_order_is_decided_in_this_method": false, "net_moment_μB_per_formula_unit": 0.0, "site_moments_μB": {"V2": [0.34, -0.34]}, "with_spin_orbit": {"sizes_of_spin_moments_μB": {"V": {"from": 0.0, "to": 0.29}}}, "without_it_on_the_same_k_points": {"sizes_of_spin_moments_μB": {"V": {"from": 0.0, "to": 0.29}}}, "list_of_orders": [{"order": "the ground state's order (spins opposed in all of the V2–V2 pairs at 3.03 Å and all at 3.10 Å)", "energy_meV_per_magnetic_atom": -3.5}, {"order": "no moments", "energy_meV_per_magnetic_atom": 0}]}, "structure": {"cell": {"a": 3.032, "b": 3.098, "c": 13.535}, "sites": [["V", "1a", 0, 0, 0], ["V", "1b", 0, 0.5, 0.3127], ["V", "1c", 0.5, 0, 0.8184], ["W", "1a", 0, 0, 0.6319], ["W", "1d", 0.5, 0.5, 0.1245], ["W", "1d", 0.5, 0.5, 0.5002], ["B", "1a", 0, 0, 0.1787], ["B", "1a", 0, 0, 0.445], ["B", "1b", 0, 0.5, 0.7564], ["B", "1b", 0, 0.5, 0.8831], ["B", "1c", 0.5, 0, 0.2491], ["B", "1c", 0.5, 0, 0.3756], ["B", "1d", 0.5, 0.5, 0.687], ["B", "1d", 0.5, 0.5, 0.951]], "relaxed_in": "r²SCAN", "starting_structure": "a calculated one, made by putting other elements into a structure from the Materials Project or the Crystallography Open Database and relaxing it with the learned potential PET-OMat"}, "ground_state": {"method": "r²SCAN", "program": "dft", "energy_above_hull_meV_per_atom": 22}, "notes_on_the_results": {"notes": ["By their coarse meshes of k-points, the list's energies can be several meV off.", "The magnetic order is undecided, since the lowest states are too close to rank with confidence. The values are for one of them. Spins are opposed in all of the V2–V2 pairs at 3.03 Å and in all at 3.10 Å. The spins form alternating (110) layers, 2.2 Å apart. Only some starts reach its moments, and DFT often gives such a metal moments that the real one lacks, so this one's may not be real.", "This is the lowest state found from 12 collinear starts. The list's distances and energies, per magnetic atom, are from rougher runs with fewer k-points, on the structure relaxed from parallel spins. With the two compared states relaxed and with the full k-points, this state lies 3.0 meV per magnetic atom below the state without moments. The atoms that count as magnetic here are 1/3 of the V."]}}